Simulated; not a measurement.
{"material": "amorphous Al₇₇B₂₃ oxide", "family": "silicate glasses and oxynitrides", "design": {"base": "Al", "second": "B", "second_percent": 23, "third": null, "third_percent": 0, "fourth": null, "fourth_percent": 0, "nitrogen": 0}, "nominal_atomic_percent": {"Al": 30.8, "B": 9.2, "O": 60.0}, "method": "One cell of this glass, which learned potentials quenched from the melt and DFT then relaxed. One cell's values scatter about the glass's. Springs kept the hot anions from pairing. So fast a quench leaves more disorder than a real glass has, and the composition may really crystallise or unmix. VASP then calculated the cells in r²SCAN+rVV10 at one k-point, without spin. A cell counts as relaxed if no force is over 0.15 eV/Å. A learned potential proposes how the ions follow a strain or a field, and directions in which it slides are pinned. That can leave one cell's modulus a fifth too high. The moduli are Voigt's averages, an upper bound. Neighbours are counted within 1.32 times the cation's usual distance to its three nearest anions, and their means are over the cations. The mean bond length averages each kind of bond's median. The formation energy is from the elements' crystals and molecules, whose runs had their own cutoff and k-meshes, with no correction. The electrons' responses are plain r²SCAN's. The spectrum is of independent electrons on a finer mesh, with the empty bands raised by HSE06's shift. Tauc's line is fitted where α is 30,000 to 200,000 per cm, and no gap is given where it ends well below the cells' lowest transitions. The index is at 633 nm, from ε∞ in a finite field, with that spectrum's dispersion.", "check_against_measurements": {"summary": "Against measurements on dense films and bulk glasses of oxides and oxynitrides, this method's mean error, and its root-mean-square error in a change, were: density 1% low and 5% (45 cases); Young's modulus 18% low and 21% (29 cases); index 1% high and 3% (34 cases); dielectric constant κ 3% low and 37% (76 cases); Tauc gap 13% low and 23% (31 cases, and 1 with no value). Over amorphous materials of all sorts, they were 1% high and 2% for 50 bond lengths, and 1% high and 13% for 53 coordination numbers. No formation energy or thermal conductivity was compared.", "properties": {"density": {"bar": "met", "least_change_taken_as_resolved": "12%"}, "Young's modulus": {"bar": "missed, with an error in a change of 21% (23% among films), against a bar of 11% and 64% for predicting no change", "least_change_taken_as_resolved": "26%"}, "refractive index": {"bar": "missed, with an error in a change of 4.1% among films, against a bar of 3.5% and 19% for predicting no change", "least_change_taken_as_resolved": "7%"}, "dielectric constant κ": {"bar": "missed, with an error in a change of 37% (45% among films), against a bar of 15% and 90% for predicting no change", "least_change_taken_as_resolved": "45%"}, "Tauc gap": {"bar": "missed, with an error in a change of 23%, against a bar of 9% and 39% for predicting no change", "least_change_taken_as_resolved": "26%"}, "mean bond length": {"bar": "missed, with an error in a change of 2.7% among films, against a bar of 2% and 22% for predicting no change", "least_change_taken_as_resolved": "4%"}, "mean coordination number": {"bar": "missed, with an error in a change of 13% (15% among films), against a bar of 10% and 69% for predicting no change", "least_change_taken_as_resolved": "17%"}}}, "atoms_in_the_cell": {"Al": 31, "B": 9, "O": 60}, "density_g_per_cm3": 3.011, "youngs_modulus_gpa": 141.942, "mean_coordination": 4.425, "mean_bond_length_angstrom": 1.751, "formation_energy_ev_per_atom": -3.052, "bulk_modulus_gpa": 125.349, "shear_modulus_gpa": 54.124, "failures": [], "structure_from_the_learned_potential": {"cubic_cell_side_angstrom": 10.139, "positions_angstrom": {"Al": [[6.657, 2.009, 6.248], [7.827, 9.456, 4.882], [0.726, 5.093, 3.17], [0.293, 0.719, 6.904], [7.716, 7.767, 7.813], [6.556, 3.855, 8.899], [8.524, 0.004, 1.535], [9.117, 3.45, 6.895], [0.297, 0.296, 4.182], [0.737, 6.206, 0.694], [8.068, 0.979, 8.801], [5.678, 0.703, 3.673], [4.787, 8.27, 8.276], [4.289, 4.391, 6.774], [1.726, 7.361, 4.833], [4.381, 9.223, 0.89], [3.447, 4.334, 2.113], [5.487, 6.425, 0.063], [9.605, 8.82, 9.41], [6.938, 4.783, 5.857], [8.055, 3.122, 3.619], [4.903, 7.38, 5.394], [2.747, 1.654, 3.5], [3.441, 9.837, 5.804], [2.648, 6.604, 8.28], [9.614, 7.954, 2.392], [6.719, 7.919, 2.426], [5.671, 5.591, 2.941], [4.776, 1.203, 8.593], [1.469, 4.546, 6.279], [8.164, 5.301, 1.025]], "B": [[1.247, 8.468, 7.263], [0.272, 2.981, 4.287], [2.034, 9.068, 2.562], [7.686, 2.524, 1.051], [9.978, 5.765, 8.661], [2.623, 2.05, 7.116], [4.313, 1.716, 1.231], [8.217, 7.091, 5.184], [5.528, 3.548, 4.196]], "O": [[1.646, 0.3, 5.551], [6.251, 7.344, 8.616], [0.34, 7.981, 0.639], [9.34, 10.082, 5.565], [0.765, 7.777, 6.217], [1.248, 8.073, 3.241], [9.254, 0.37, 10.125], [7.504, 8.003, 6.026], [4.483, 2.04, 10.102], [1.887, 5.13, 1.791], [0.491, 9.375, 7.983], [6.737, 9.454, 3.339], [1.5, 1.77, 7.741], [8.323, 5.841, 5.579], [0.359, 3.217, 5.735], [4.679, 5.362, 1.416], [6.781, 5.188, 9.99], [1.796, 0.242, 2.975], [1.64, 2.999, 3.739], [4.589, 9.693, 9.31], [8.603, 7.755, 4.054], [7.557, 1.401, 1.774], [4.025, 0.768, 4.408], [7.124, 6.199, 2.113], [4.811, 0.565, 1.834], [5.382, 5.801, 6.16], [0.051, 4.825, 7.551], [9.611, 4.077, 3.713], [9.218, 7.029, 8.426], [7.532, 4.173, 7.493], [8.047, 9.347, 8.45], [8.105, 8.422, 1.37], [4.012, 6.91, 9.261], [5.5, 7.938, 1.106], [9.063, 1.77, 7.57], [6.611, 0.585, 5.295], [6.662, 4.534, 4.033], [2.855, 5.555, 6.932], [4.389, 4.322, 3.678], [4.938, 3.813, 8.28], [5.43, 3.302, 5.68], [1.255, 6.132, 9.13], [3.71, 1.106, 7.151], [5.574, 7.153, 3.783], [1.469, 5.622, 4.69], [4.884, 8.779, 6.582], [6.077, 2.433, 3.496], [2.884, 8.747, 1.604], [7.514, 2.542, 9.825], [9.525, 9.708, 2.866], [9.64, 1.866, 3.859], [7.982, 3.645, 1.779], [3.496, 2.506, 2.041], [3.29, 8.104, 4.961], [7.917, 3.044, 5.477], [2.851, 3.246, 6.46], [2.545, 8.277, 7.701], [6.405, 1.432, 7.924], [9.521, 5.223, 9.984], [9.772, 6.137, 2.178]]}}, "structure_relaxed_by_dft": {"cubic_cell_side_angstrom": 10.146, "positions_angstrom": {"Al": [[6.663, 2.018, 6.266], [7.824, 9.47, 4.896], [0.741, 5.087, 3.164], [0.286, 0.72, 6.908], [7.727, 7.783, 7.826], [6.555, 3.868, 8.912], [8.537, 0.003, 1.539], [9.122, 3.451, 6.899], [0.296, 0.302, 4.185], [0.743, 6.213, 0.693], [8.072, 0.987, 8.817], [5.686, 0.705, 3.673], [4.793, 8.265, 8.275], [4.286, 4.405, 6.781], [1.727, 7.364, 4.834], [4.388, 9.216, 0.893], [3.457, 4.335, 2.104], [5.501, 6.426, 0.056], [9.62, 8.838, 9.422], [6.934, 4.799, 5.872], [8.062, 3.144, 3.631], [4.896, 7.391, 5.39], [2.753, 1.656, 3.487], [3.442, 9.855, 5.803], [2.651, 6.607, 8.288], [9.621, 7.953, 2.402], [6.725, 7.922, 2.431], [5.68, 5.593, 2.947], [4.782, 1.172, 8.6], [1.466, 4.551, 6.282], [8.178, 5.3, 1.039]], "B": [[1.251, 8.473, 7.27], [0.269, 2.987, 4.283], [2.037, 9.073, 2.565], [7.679, 2.517, 1.051], [9.982, 5.777, 8.667], [2.621, 2.054, 7.126], [4.325, 1.711, 1.22], [8.232, 7.099, 5.193], [5.528, 3.549, 4.206]], "O": [[1.646, 0.296, 5.557], [6.263, 7.346, 8.622], [0.339, 7.992, 0.646], [9.343, 10.101, 5.567], [0.773, 7.774, 6.222], [1.245, 8.076, 3.246], [9.262, 0.378, 10.138], [7.525, 8.02, 6.039], [4.499, 2.032, 10.096], [1.898, 5.137, 1.782], [0.49, 9.383, 7.988], [6.734, 9.452, 3.356], [1.49, 1.771, 7.741], [8.324, 5.846, 5.591], [0.355, 3.22, 5.735], [4.7, 5.356, 1.415], [6.799, 5.193, 10.007], [1.801, 0.245, 2.975], [1.644, 3.004, 3.732], [4.596, 9.68, 9.321], [8.613, 7.762, 4.056], [7.54, 1.381, 1.759], [4.026, 0.77, 4.403], [7.141, 6.201, 2.129], [4.819, 0.557, 1.832], [5.374, 5.81, 6.153], [0.05, 4.826, 7.553], [9.617, 4.093, 3.715], [9.225, 7.042, 8.429], [7.531, 4.166, 7.499], [8.056, 9.36, 8.469], [8.112, 8.43, 1.38], [4.02, 6.905, 9.263], [5.509, 7.932, 1.108], [9.063, 1.773, 7.577], [6.617, 0.602, 5.298], [6.667, 4.538, 4.044], [2.849, 5.569, 6.93], [4.389, 4.331, 3.678], [4.94, 3.861, 8.293], [5.432, 3.305, 5.695], [1.252, 6.148, 9.134], [3.71, 1.102, 7.159], [5.575, 7.155, 3.786], [1.47, 5.625, 4.691], [4.886, 8.783, 6.583], [6.078, 2.437, 3.495], [2.894, 8.745, 1.612], [7.506, 2.546, 9.828], [9.541, 9.715, 2.867], [9.637, 1.873, 3.851], [7.99, 3.636, 1.786], [3.51, 2.509, 2.036], [3.286, 8.121, 4.96], [7.922, 3.052, 5.483], [2.849, 3.257, 6.472], [2.552, 8.285, 7.714], [6.407, 1.421, 7.93], [9.526, 5.236, 9.996], [9.787, 6.135, 2.178]]}}, "run_times": ["melt and quench on the learned potential PET-MAD-S 1.6 (with VASP's single points, to correct its pressure), 5 runs (100 atoms): 5,990 to 9,045 s each on 4 vCPUs (AMD EPYC).", "r²SCAN+rVV10 relaxation in VASP, 6 runs (100 atoms): 188 to 607 s each on 16 vCPUs (AMD EPYC, Intel Xeon).", "r²SCAN response to a field in VASP, 4 runs (100 atoms): 382 to 872 s each on 16 vCPUs (AMD EPYC, Intel Xeon).", "r²SCAN+rVV10 force constants in VASP, 4 runs (100 atoms): 361 to 614 s each on 16 vCPUs (AMD EPYC, Intel Xeon).", "r²SCAN+rVV10 elastic constants in VASP, 6 runs (100 atoms): 512 to 1,619 s each on 16 vCPUs (AMD EPYC).", "HSE06 levels in VASP, 4 runs (100 atoms): 66 to 149 s each on 16 vCPUs (AMD EPYC, Intel Xeon).", "r²SCAN optical spectrum in VASP, 4 runs (100 atoms): 263 to 579 s each on 16 vCPUs (AMD EPYC).", "melt and quench on the learned potential PET-MAD-S 1.6 (100 atoms): 7,659 s on 4 vCPUs (AMD EPYC)."]}